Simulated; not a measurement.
{"series": "Guests making the same hops into vacancies of amorphous TaB₂, in which only the guest changes", "guest": "Rh", "host": "amorphous TaB₂", "what": "One Rh atom on a site of Ta, hopping into a vacancy of that site's element beside it. A real glass needn't diffuse by vacancies, which can close up, above all when it's warm.", "method": "Plane-wave PAW DFT in our DFT code, in neutral cells at the host's own lattice, with a Gaussian smearing of 0.1 eV and no vibrational terms. r²SCAN relaxed the atoms to about 0.025 eV/Å, and ran climbing-image elastic bands to 0.06, at the one k-point (¼, ¼, ¼) and without the program's default test that a top has only one unstable direction. Its energies are single points with a search for lower electronic states, on a shifted 2×2×2 mesh, with a smooth cutoff centred on 510 eV, and are extrapolated to no smearing. PBEsol and RPBE have the same structures, scaled to the host's volume in that functional, with no relaxation or search of their own, so a very low barrier can come out negative. They start from r²SCAN's state, or for a foreign guest from V to Ni afresh, with a moment on it.", "search": "The learned potential PET-MAD-S 1.6 tried 24 random vacancies, each with up to three of its nearest like atoms. 24 stayed open at both ends of a hop with a barrier, and each took its easiest such hop. r²SCAN ran 12 of them for the host's own atom, and these are among those that it confirmed. So they aren't a fair sample of all its sites, and probably favour that atom over a guest. A guest starts from that atom's band. The potential also relaxed three bowed paths for it, and r²SCAN ran the lowest that went another way, if that was about as low. Other neighbours' hops, and the vacancy's way back round the guest, weren't tried.", "definitions": "The substitution energy is that of exchanging a host atom for the guest, with both elements as reservoirs. It and the binding count from any lower state to which the host relaxed once its atom was put back (host_settled_by_eV). A vacancy's formation energy is against its own element too. The binding is positive where the guest makes the vacancy cheaper to form. The barrier is the path's top over its start. The activation over the host's own atom is the guest's barrier, less that atom's on the same hop and less the binding. An element's reference is its crystal, relaxed in each functional: face-centred cubic Rh; body-centred cubic Ta. A rate is (kT/h) exp(−barrier/kT), with that prefactor assumed, for a guest that is already at the start. It ignores the hop back, and so is no rate of diffusion. Neighbours lie within 0.45 Å of the sum of the two covalent radii. Charges and volumes are Bader's, and are null where the program warned of unstable basins at or beside the guest, and for Be, whose charges proved erratic. Moments are Hirshfeld's, and in a host that is otherwise no magnet a small one on the cell alone may be an artefact. atoms_near lists those within 3.6 Å of the guest, by their x, y and z from it in Å. band is at the one k-point, and gives each image's distance of the guest from its start in Å, and its energy in eV. Of the other bands, an unfinished one was usually stopped as too high, so its top is no saddle, and one to no well ends under 0.05 eV below its top. band's_warnings are the program's own codes. estimated_change_at_a_relaxed_volume_eV comes from the pressures and the bulk modulus, and isn't included in any value.", "lab_check": "This sort of host hasn't been checked. In metallic glasses, changes between guests in the main method's mean activation over the host's own atom missed those in measured activation energies of diffusion by 105% of their size.", "known_errors": "Sites differ, and one guest's barriers in one host scatter by a median 60% of their mean. A missed path leaves a barrier too high. Twice as many bowed paths from another seed moved 48 barriers by a mean of 0.000 eV (0.0% of their mean size). Going from the one k-point to the mesh moved 1309 barriers of voids and vacancies by a mean of 0.05 eV (5% of their mean size), and a 3×3×3 mesh then moved 16 voids' barriers by a mean of 0.02 eV (1% of their mean size). VASP's r²SCAN, on the same structures, differed from 23 barriers by a mean of 0.005 eV (0.5% of their mean size). The test of a top's order left 13 voids' barriers unchanged, 12 of them in metallic glasses. Three more, in trial cells of nitrides, gave no comparison, as the repeat found a lower start. No larger cell was tried.", "the_host": {"cells": "3 periodic cells with no surface, chosen from four or five for a low energy and no strong Bragg peak, though so small a cell can be partly ordered or demixed. Learned potentials quenched them from the melt (NEP89, under 1 GPa, at about 40 K/ps). The learned PET-MAD-S 1.6 annealed each briefly and kept whichever of 520 or more local disturbances, swaps of unlike atoms among them, lowered it, and r²SCAN relaxed it to about zero stress. Such a glass can still settle further, and a deposited film can be more porous, less pure or crystalline.", "atoms_in_a_cell": {"B": 80, "Ta": 40}, "in_r²SCAN_without_spin": {"density_g_cm3": 11.28, "one_cell's_rough_bulk_modulus_GPa": 250, "states_at_the_Fermi_level_per_eV_and_atom": 0.24, "mean_Bader_charges_e": {"B": -0.72, "Ta": 1.44}}}, "over_the_hops": {"on_Ta_sites": {"substitution_energy_eV": {"count": 4, "mean": {"r²SCAN": 1.11, "PBEsol": 1.19, "RPBE": 1.03}, "r²SCAN's_range": [0.41, 1.65], "r²SCAN's_standard_error": 0.27, "methods'_agreement_beyond_0.05_eV": {"on_each_member's_sign": {"agree": 4, "disagree": 0}, "on_each_pair's_order": {"agree": 6, "disagree": 0}}}, "binding_to_the_vacancy_eV": {"count": 4, "mean": {"r²SCAN": -0.08, "PBEsol": -0.11, "RPBE": -0.09}, "r²SCAN's_range": [-0.45, 0.3], "r²SCAN's_standard_error": 0.18, "methods'_agreement_beyond_0.05_eV": {"on_each_member's_sign": {"agree": 4, "disagree": 0}, "on_each_pair's_order": {"agree": 6, "disagree": 0}}}, "barrier_eV": {"count": 4, "mean": {"r²SCAN": 0.6, "PBEsol": 0.62, "RPBE": 0.56}, "r²SCAN's_range": [0.07, 1.06], "r²SCAN's_standard_error": 0.2, "methods'_agreement_beyond_0.05_eV": {"on_each_member's_sign": {"agree": 4, "disagree": 0}, "on_each_pair's_order": {"agree": 5, "disagree": 0, "too_close_to_tell": 1}}}, "activation_over_the_host's_own_atom_eV": {"count": 4, "mean": {"r²SCAN": -1.22, "PBEsol": -1.24, "RPBE": -1.18}, "r²SCAN's_range": [-1.97, 0.06], "r²SCAN's_standard_error": 0.44, "methods'_agreement_beyond_0.05_eV": {"on_each_member's_sign": {"agree": 3, "disagree": 0, "too_close_to_tell": 1}, "on_each_pair's_order": {"agree": 6, "disagree": 0}}}}}, "hops": [{"hop": 1, "cell": 1, "between_sites_of": "Ta", "doubts": ["Some of these results are doubtful; see the notes after them."], "barrier_eV": {"r²SCAN": 0.07, "PBEsol": 0.11, "RPBE": 0.07}, "end_over_start_eV": {"r²SCAN": -0.04, "PBEsol": 0.07, "RPBE": -0.03}, "substitution_energy_eV": {"r²SCAN": 1.65, "PBEsol": 1.83, "RPBE": 1.53}, "binding_to_the_vacancy_eV": {"r²SCAN": 0.14, "PBEsol": 0.11, "RPBE": 0.11}, "activation_over_the_host's_own_atom_eV": {"r²SCAN": -1.97, "PBEsol": -2.16, "RPBE": -1.89}, "barrier_of_the_host's_own_atom_eV": {"r²SCAN": 1.9, "PBEsol": 2.16, "RPBE": 1.85}, "vacancy's_formation_energy_with_no_guest_eV": {"r²SCAN": 2.58, "PBEsol": 2.84, "RPBE": 2.42}, "log10_of_the_hop's_rate_per_s": {"100 °C": {"r²SCAN": 11.9, "PBEsol": 11.4, "RPBE": 11.9, "spread": 0.5}, "400 °C": {"r²SCAN": 12.6, "PBEsol": 12.3, "RPBE": 12.6, "spread": 0.3}}, "in_r²SCAN": {"with_no_vacancy": {"distance_from_the_site_Å": 0.7, "neighbours": {"B": {"count": 6, "shortest_Å": 2.07, "mean_Å": 2.38}, "Ta": {"count": 7, "shortest_Å": 2.68, "mean_Å": 3.04}}, "charge_e": -0.36, "volume_Å³": 16.0, "moment_μB": 0.0}, "at_the_start": {"neighbours": {"B": {"count": 7, "shortest_Å": 2.18, "mean_Å": 2.38}, "Ta": {"count": 6, "shortest_Å": 2.63, "mean_Å": 3.12}}, "charge_e": -0.17, "volume_Å³": 16.5, "moment_μB": 0.0, "atoms_near": "B 1.40 1.64 -0.33; B -0.02 2.15 0.50; B -1.71 1.58 0.09; B 1.31 -1.59 1.12; B -0.36 -1.81 1.49; B -1.27 -2.25 0.13; Ta 0.44 0.15 2.59; B 1.96 -1.75 -0.44; Ta -0.43 2.13 -1.87; Ta 2.97 0.07 0.53; B -2.57 -1.62 -0.87; B 0.25 0.30 -3.23; B 1.33 -2.28 -1.97; Ta -2.66 0.32 -2.04; Ta -0.89 -2.21 -2.44; Ta 2.31 1.04 -2.30; B -3.39 1.02 0.16"}, "at_the_top": {"neighbours": {"B": {"count": 7, "shortest_Å": 2.18, "mean_Å": 2.38}, "Ta": {"count": 5, "shortest_Å": 2.71, "mean_Å": 3.06}}, "charge_e": -0.15, "volume_Å³": 16.6, "moment_μB": 0.0, "atoms_near": "B -1.36 1.70 0.13; B 0.36 2.18 0.53; B 0.08 -1.75 1.55; B 1.72 1.59 -0.30; B -0.85 -2.22 0.21; B 1.72 -1.50 1.13; B -2.02 -1.39 -0.70; Ta 0.85 0.23 2.56; Ta -0.03 2.19 -1.83; B 2.39 -1.71 -0.40; Ta -2.26 0.40 -2.01; B -3.04 1.12 0.18; Ta -0.46 -2.13 -2.41; B 0.65 0.36 -3.20; B 1.75 -2.20 -1.94; Ta 3.39 0.12 0.54; B -0.66 -1.49 3.10; B -2.59 -2.37 0.58"}, "moving_most_across_the_top": "the guest", "at_the_end": {"neighbours": {"B": {"count": 6, "shortest_Å": 2.09, "mean_Å": 2.28}, "Ta": {"count": 5, "shortest_Å": 2.74, "mean_Å": 3.11}}, "charge_e": -0.26, "volume_Å³": 17.7, "moment_μB": 0.0}, "jump_Å": 1.35, "neighbours_left_behind": 5, "other_atoms_that_moved_over_1_Å": [], "band": [[0.0, 0.0], [0.2, 0.05], [0.4, 0.07], [0.7, 0.05], [0.8, 0.03], [1.0, 0.0], [1.2, -0.08], [1.4, -0.14]], "moved_with_spin": false, "rise_in_the_cell's_pressure_from_start_to_top_GPa": 0.07, "estimated_change_at_a_relaxed_volume_eV": {"barrier": 0.0}}, "notes_on_the_results": {"doubts": ["At the end, the guest lies over 1 Å from its place in the hop of the host's own atom."]}}, {"hop": 2, "cell": 1, "between_sites_of": "Ta", "barrier_eV": {"r²SCAN": 0.57, "PBEsol": 0.63, "RPBE": 0.55}, "end_over_start_eV": {"r²SCAN": -0.02, "PBEsol": 0.02, "RPBE": 0.0}, "substitution_energy_eV": {"r²SCAN": 1.35, "PBEsol": 1.41, "RPBE": 1.24}, "binding_to_the_vacancy_eV": {"r²SCAN": -0.31, "PBEsol": -0.3, "RPBE": -0.3}, "activation_over_the_host's_own_atom_eV": {"r²SCAN": -1.52, "PBEsol": -1.56, "RPBE": -1.47}, "barrier_of_the_host's_own_atom_eV": {"r²SCAN": 2.4, "PBEsol": 2.49, "RPBE": 2.32}, "vacancy's_formation_energy_with_no_guest_eV": {"r²SCAN": 2.21, "PBEsol": 2.64, "RPBE": 2.1}, "log10_of_the_hop's_rate_per_s": {"100 °C": {"r²SCAN": 5.2, "PBEsol": 4.4, "RPBE": 5.5, "spread": 1.1}, "400 °C": {"r²SCAN": 8.9, "PBEsol": 8.4, "RPBE": 9.1, "spread": 0.7}}, "in_r²SCAN": {"with_no_vacancy": {"distance_from_the_site_Å": 0.8, "neighbours": {"B": {"count": 7, "shortest_Å": 2.09, "mean_Å": 2.28}, "Ta": {"count": 6, "shortest_Å": 2.87, "mean_Å": 3.04}}, "charge_e": -0.22, "volume_Å³": 14.6, "moment_μB": 0.0}, "at_the_start": {"neighbours": {"B": {"count": 8, "shortest_Å": 2.22, "mean_Å": 2.36}, "Ta": {"count": 4, "shortest_Å": 2.71, "mean_Å": 2.96}}, "charge_e": -0.08, "volume_Å³": 14.7, "moment_μB": 0.0, "atoms_near": "B 0.30 2.15 -0.48; B -2.21 0.23 0.47; B 1.18 1.75 0.85; B 1.59 -1.51 -0.66; B -0.01 -2.22 -0.58; B 0.99 1.20 -1.73; B 1.12 0.78 2.14; B 2.29 0.00 -1.36; Ta -1.66 1.55 -1.48; Ta 0.30 -0.85 -2.65; B -2.06 -0.94 1.78; B 0.42 -0.53 2.81; Ta -2.15 -1.62 -1.41; B -0.72 -1.82 2.42; B 2.66 0.99 1.37; Ta 1.33 -2.48 1.72; B -2.79 1.79 0.67; B -1.30 -0.45 3.20; B 0.80 3.41 0.49; B -1.79 -0.17 -3.05"}, "at_the_top": {"neighbours": {"B": {"count": 8, "shortest_Å": 2.09, "mean_Å": 2.29}, "Ta": {"count": 5, "shortest_Å": 2.9, "mean_Å": 3.29}}, "charge_e": 0.05, "volume_Å³": 15.5, "moment_μB": 0.0, "atoms_near": "B -2.03 -0.09 -0.50; B 1.64 0.51 1.28; B 1.68 1.41 -0.08; B -1.66 -1.29 0.77; B 0.94 -0.89 1.83; B 0.81 1.66 -1.40; B -0.87 -0.80 2.21; B -0.25 -2.14 1.40; B -2.27 1.56 -0.23; Ta -1.18 1.19 -2.36; B 0.42 -2.52 -1.56; B 2.02 -1.84 -1.64; Ta 0.18 1.03 3.05; B 1.47 0.86 -2.74; B 3.14 0.63 0.43; B 1.29 3.06 -0.54; Ta -2.69 0.60 2.01; Ta 1.80 -2.84 0.75; Ta -1.73 -1.94 -2.33; B 2.70 -0.36 -2.35"}, "moving_most_across_the_top": "the guest", "at_the_end": {"neighbours": {"B": {"count": 8, "shortest_Å": 2.15, "mean_Å": 2.36}, "Ta": {"count": 7, "shortest_Å": 2.76, "mean_Å": 3.06}}, "charge_e": -0.2, "volume_Å³": 14.9, "moment_μB": 0.0}, "jump_Å": 3.22, "neighbours_left_behind": 9, "other_atoms_that_moved_over_1_Å": [], "band": [[0.0, 0.0], [0.6, 0.01], [1.1, 0.55], [1.7, 0.18], [2.1, 0.28], [2.5, 0.28], [2.8, 0.1], [3.2, 0.08]], "band's_warnings": ["neb_end_point"], "moved_with_spin": false, "rise_in_the_cell's_pressure_from_start_to_top_GPa": 0.34, "estimated_change_at_a_relaxed_volume_eV": {"barrier": 0.01}}}, {"hop": 3, "cell": 2, "between_sites_of": "Ta", "barrier_eV": {"r²SCAN": 1.06, "PBEsol": 1.11, "RPBE": 1.0}, "end_over_start_eV": {"r²SCAN": 0.28, "PBEsol": 0.26, "RPBE": 0.24}, "substitution_energy_eV": {"r²SCAN": 1.05, "PBEsol": 1.12, "RPBE": 0.96}, "binding_to_the_vacancy_eV": {"r²SCAN": 0.3, "PBEsol": 0.26, "RPBE": 0.26}, "activation_over_the_host's_own_atom_eV": {"r²SCAN": -1.44, "PBEsol": -1.42, "RPBE": -1.4}, "barrier_of_the_host's_own_atom_eV": {"r²SCAN": 2.2, "PBEsol": 2.27, "RPBE": 2.14}, "vacancy's_formation_energy_with_no_guest_eV": {"r²SCAN": 2.17, "PBEsol": 2.62, "RPBE": 2.06}, "log10_of_the_hop's_rate_per_s": {"100 °C": {"r²SCAN": -1.4, "PBEsol": -2.1, "RPBE": -0.6, "spread": 1.5}, "400 °C": {"r²SCAN": 5.2, "PBEsol": 4.9, "RPBE": 5.7, "spread": 0.8}}, "in_r²SCAN": {"with_no_vacancy": {"distance_from_the_site_Å": 0.5, "neighbours": {"B": {"count": 6, "shortest_Å": 2.09, "mean_Å": 2.29}, "Ta": {"count": 6, "shortest_Å": 2.71, "mean_Å": 2.98}}, "charge_e": -0.33, "volume_Å³": 14.9, "moment_μB": 0.0}, "at_the_start": {"neighbours": {"B": {"count": 8, "shortest_Å": 2.17, "mean_Å": 2.33}, "Ta": {"count": 5, "shortest_Å": 2.78, "mean_Å": 3.11}}, "charge_e": -0.11, "volume_Å³": 15.5, "moment_μB": 0.0, "atoms_near": "B -0.18 -1.80 1.20; B -0.48 1.26 1.73; B -1.70 -0.11 -1.45; B -1.07 -0.50 1.97; B 1.94 0.26 -1.21; B 1.25 1.52 1.26; B 2.34 0.42 0.54; B 0.96 1.64 -1.84; Ta 0.38 -0.58 -2.69; Ta 1.42 -0.46 2.51; Ta -2.29 -1.85 0.32; B -1.61 2.42 1.12; B -1.60 -1.77 -2.06; B 0.31 3.12 -0.97; Ta -1.27 2.11 -2.34; B 2.41 -1.14 -2.11; B 3.16 -0.96 1.06; B -3.05 0.96 -1.38; B -0.28 -2.95 -1.84; Ta -3.04 0.77 1.53; B 0.70 1.76 2.97; B 0.96 -2.80 1.93"}, "at_the_top": {"neighbours": {"B": {"count": 7, "shortest_Å": 2.06, "mean_Å": 2.37}, "Ta": {"count": 4, "shortest_Å": 2.59, "mean_Å": 2.98}}, "charge_e": -0.17, "volume_Å³": 15.9, "moment_μB": 0.0, "atoms_near": "B -0.44 -0.90 1.81; B -1.76 0.92 -1.00; B 1.77 1.27 -0.82; B -0.30 -1.91 -1.31; B -1.65 -0.73 -1.50; B 2.04 1.31 0.91; Ta 0.33 0.42 -2.54; B 2.20 -0.21 -1.57; B -1.23 0.49 2.41; Ta -2.50 -0.85 0.84; B -0.57 2.17 2.19; Ta 1.15 0.55 2.87; B 0.84 2.65 -1.45; B 0.80 -1.84 2.48; B 1.15 2.52 1.72; B 2.97 0.01 1.51; Ta -0.78 -3.11 1.12; B -1.97 0.52 -2.75; B 2.38 -1.44 2.14; B 0.59 -3.36 -0.86"}, "moving_most_across_the_top": "the guest", "at_the_end": {"neighbours": {"B": {"count": 8, "shortest_Å": 2.11, "mean_Å": 2.38}, "Ta": {"count": 5, "shortest_Å": 2.75, "mean_Å": 3.04}}, "charge_e": -0.2, "volume_Å³": 15.4, "moment_μB": 0.0}, "jump_Å": 2.72, "neighbours_left_behind": 10, "other_atoms_that_moved_over_1_Å": [], "band": [[0.0, 0.0], [0.2, 0.18], [0.6, 0.78], [1.1, 1.02], [1.6, 0.99], [2.1, 0.77], [2.6, 0.41], [2.7, 0.49]], "band's_warnings": ["neb_end_point"], "moved_with_spin": false, "rise_in_the_cell's_pressure_from_start_to_top_GPa": 0.44, "estimated_change_at_a_relaxed_volume_eV": {"barrier": 0.01}}}, {"hop": 4, "cell": 3, "between_sites_of": "Ta", "barrier_eV": {"r²SCAN": 0.7, "PBEsol": 0.62, "RPBE": 0.61}, "end_over_start_eV": {"r²SCAN": -0.49, "PBEsol": -0.7, "RPBE": -0.55}, "substitution_energy_eV": {"r²SCAN": 0.41, "PBEsol": 0.41, "RPBE": 0.39}, "binding_to_the_vacancy_eV": {"r²SCAN": -0.45, "PBEsol": -0.52, "RPBE": -0.43}, "activation_over_the_host's_own_atom_eV": {"r²SCAN": 0.06, "PBEsol": 0.17, "RPBE": 0.03}, "barrier_of_the_host's_own_atom_eV": {"r²SCAN": 1.09, "PBEsol": 0.97, "RPBE": 1.02}, "vacancy's_formation_energy_with_no_guest_eV": {"r²SCAN": 2.67, "PBEsol": 2.96, "RPBE": 2.54}, "log10_of_the_hop's_rate_per_s": {"100 °C": {"r²SCAN": 3.5, "PBEsol": 4.5, "RPBE": 4.6, "spread": 1.1}, "400 °C": {"r²SCAN": 7.9, "PBEsol": 8.5, "RPBE": 8.6, "spread": 0.7}}, "in_r²SCAN": {"with_no_vacancy": {"distance_from_the_site_Å": 0.8, "neighbours": {"B": {"count": 8, "shortest_Å": 2.17, "mean_Å": 2.29}, "Ta": {"count": 4, "shortest_Å": 2.72, "mean_Å": 2.81}}, "charge_e": -0.38, "volume_Å³": 14.1, "moment_μB": 0.0}, "at_the_start": {"neighbours": {"B": {"count": 8, "shortest_Å": 2.18, "mean_Å": 2.27}, "Ta": {"count": 3, "shortest_Å": 2.61, "mean_Å": 2.68}}, "charge_e": -0.33, "volume_Å³": 14.5, "moment_μB": 0.0, "atoms_near": "B 1.80 0.26 -1.20; B 0.05 1.79 1.29; B -1.53 1.18 1.07; B 0.94 -1.65 1.16; B -1.04 -0.37 -1.95; B -2.04 -0.43 0.84; B -1.76 -1.26 -0.67; B 0.65 -0.26 -2.47; Ta 0.68 -2.25 -1.15; Ta -0.50 -0.28 2.65; Ta 2.36 0.65 1.21; B -2.02 1.38 -1.70; B -0.27 -2.61 1.85; B -1.06 2.67 -1.94; B 2.88 1.71 -0.98; B 1.54 2.84 1.34; B 0.84 1.98 2.78"}, "at_the_top": {"neighbours": {"B": {"count": 5, "shortest_Å": 2.11, "mean_Å": 2.21}, "Ta": {"count": 4, "shortest_Å": 2.8, "mean_Å": 3.1}}, "charge_e": -0.18, "volume_Å³": 15.9, "moment_μB": 0.0, "atoms_near": "B -0.72 0.01 1.98; B 2.18 0.04 -0.28; B 1.12 -1.80 -0.57; B -1.68 0.86 -1.23; B 0.81 1.02 1.89; B -0.53 1.33 -2.33; B -0.05 -2.13 -1.80; Ta 1.61 -1.25 1.92; B -2.20 -0.68 1.74; B -2.68 -0.43 -1.00; Ta 1.46 -0.26 -2.51; B 0.86 2.61 1.24; B 2.31 1.67 -1.22; B -1.72 -2.25 -1.24; Ta -2.86 1.30 0.72; B 2.78 -1.74 -0.16; B 0.15 0.19 3.42; Ta -1.58 -0.67 -2.99; B -0.58 3.39 0.91"}, "moving_most_across_the_top": "the guest", "at_the_end": {"neighbours": {"B": {"count": 7, "shortest_Å": 2.19, "mean_Å": 2.3}, "Ta": {"count": 6, "shortest_Å": 2.89, "mean_Å": 3.05}}, "charge_e": -0.23, "volume_Å³": 15.5, "moment_μB": 0.0}, "jump_Å": 3.56, "neighbours_left_behind": 11, "other_atoms_that_moved_over_1_Å": [], "band": [[0.0, 0.0], [0.6, 0.28], [1.2, 0.24], [1.4, 0.06], [2.0], [2.5, 0.4], [3.2, -0.27], [3.6, -0.54]], "moved_with_spin": false, "rise_in_the_cell's_pressure_from_start_to_top_GPa": -0.96, "estimated_change_at_a_relaxed_volume_eV": {"barrier": -0.05}}}], "run_times": ["r²SCAN relaxations and elastic bands in our DFT code, for a hop into a vacancy, 7 runs (119 atoms): 23 to 36 s each on one H200.", "searches for lower electronic states, and single points in r²SCAN, PBEsol and RPBE, in our DFT code, 11 runs (119 to 120 atoms): 27 to 85 s each on one H200.", "a search for paths on the learned potential PET-MAD-S 1.6, 4 runs (119 atoms): 809 to 991 s each on 4 vCPUs (AMD EPYC).", "r²SCAN relaxations and elastic bands in our DFT code, for a hop into a vacancy (119 atoms): 489 s on 16 vCPUs (AMD EPYC).", "r²SCAN relaxations in our DFT code, of a guest on the host's site, 4 runs (120 atoms): 167 to 249 s each on 8 vCPUs (AMD EPYC).", "searches for lower electronic states, and single points in r²SCAN, PBEsol and RPBE, in our DFT code, 4 runs (120 atoms): 701 to 907 s each on 16 vCPUs (AMD EPYC, Intel Xeon).", "r²SCAN relaxation of an element's crystal in our DFT code, 2 runs (1 atoms): 9 to 11 s each on 8 vCPUs (AMD EPYC).", "PBEsol relaxation of an element's crystal in our DFT code, 2 runs (1 atoms): 7 to 8 s each on 8 vCPUs (AMD EPYC).", "RPBE relaxation of an element's crystal in our DFT code, 2 runs (1 atoms): 9 s each on 8 vCPUs (AMD EPYC)."]}